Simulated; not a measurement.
{"title": "Infrared bands before and after a step. AsH₃(g) → AsH₂* + H*, at neighbouring atoms of two dimers in one row (bare Si and bare Ge) on Si(001)-2×1", "sort": "dissociative adsorption", "process": "epitaxy on Si from the vapour, or its doping, pretreatment or contamination", "equation": "AsH₃(g) → AsH₂* + H*", "surface": "Si(001)-2×1: rows of dimers, eight to a cell. It is clean. The site is neighbouring atoms of two dimers in one row (Si and Ge), which are bare. In the equation, * marks a group on the surface.", "molecules": ["arsine"], "series": [{"series": "dissociative adsorption, as the site's atoms change (reaction: AsH₃(g) → AsH₂* + H*; crystal: Si; face: (001)-2×1; cover of the other sites: none; site: neighbouring atoms of two dimers in one row)", "what_changes": "the site's atoms", "here": "at neighbouring atoms of two dimers in one row (bare Si and bare Ge)"}, {"series": "dissociative adsorption, as the reaction changes (crystal: Si; face: (001)-2×1; cover of the other sites: none; at neighbouring atoms of two dimers in one row (bare Si and bare Ge))", "what_changes": "the reaction", "here": "AsH₃(g) → AsH₂* + H*"}, {"series": "dissociative adsorption, as the site changes (reaction: AsH₃(g) → AsH₂* + H*; crystal: Si; face: (001)-2×1; cover of the other sites: none; site's atoms: Si and Ge)", "what_changes": "the site", "here": "at neighbouring atoms of two dimers in one row (bare Si and bare Ge)"}], "method": {"structures": "The slab has 7 atomic layers, and was built at the bulk's r²SCAN+rVV10 lattice constants. Its lowest two layers are held, as is the underside's ending of H. The top's reconstruction and cover were chosen, and weren't tested against others. A learned potential (or in a few steps a rule) proposed the step's product, and r²SCAN+rVV10 in our DFT code relaxed it and the surface before the step. Lower forms may exist. The periodic cell is 15.37 by 15.37 Å at 90°, with about 10 Å of vacuum along z. For this record each method relaxed all but the 64 held atoms again, in that same cell, by our quasi-Newton optimiser on VASP's forces, to 0.015 eV/Å unless a doubt says otherwise.", "dft": "Plane-wave PAW DFT in VASP 6.6.1, with a cutoff of 520 eV, the single k-point (0.25, 0.25), Gaussian smearing of 0.02 eV, a dipole correction, and no spin unless a note says so. A value is r²SCAN+rVV10's unless it names another method.", "vibrations": "Each method's force constants are from central differences of its forces, at ±0.03 Å, or ±0.015 Å for an H on C, N, O, F or another H. Only the atoms whose positions are listed move: the added and the reacting groups, some other groups whose bond to H the step stretches, shortens or turns, and some of the atoms that hold them. The others are held in place, and atoms that a translation of the slab relates share their constants.", "bands": "A band gathers nearby modes with one assignment, and gives their summed intensity and their mean wavenumber, weighted by the intensities of r²SCAN+rVV10's modes. Another method's modes, and those with every moving H replaced by D, are matched by overlap, and left out where that is poor. Modes under 300 cm⁻¹ aren't given, nor the slab's own, nor most that are dark because like groups move out of phase. A band's coupling is the kinetic energy that the held neighbours would have as free masses, as a share of its own. It's stated from 4%, where the band is less sure, and the band is left out from 8%, or from 30% for a ligand's own motion. Some that are given still lie among the slab's own phonons, and would mix with them.", "assignments": "Our code makes the assignments, by each bond's share of the potential energy and the bends' kinetic energies. Shares are rough for bends, and for bonds in a ring or a bridge, so a name with a share under half is unsure too. “On” lists a group's bonded neighbours, and a dash says nothing of a bond's order. A force constant is the Cartesian one between the bond's two atoms, along the bond, and not a valence one.", "intensities": "An intensity is the usual double-harmonic one, per mole of cells, for only the named directions of the field. The normal one is from the slope of the whole cell's dipole, so it includes the slab's screening, and is that for a field in the vacuum. That slope is found from the forces in fields of ±0.1 V/Å. No in-plane one is given for a structure with spin, a gap under 0.5 eV or Born charges that failed our checks, where a band that looks weak may be strong for a field along the surface.", "anharmonicity": "“With anharmonicity” is an estimate for stretches of H, which takes each bond as a Morse oscillator whose exponent is from DFT's forces at ±0.06 Å, with one exponent for all of a carbon's H. It's rough for hydrogen-bonded groups."}, "known_errors": ["Against 31 measured bands of groups on semiconductors, r²SCAN+rVV10's wavenumbers (with anharmonicity for stretches of H, and otherwise harmonic) are a median 0.6% off, or 12 cm⁻¹, with 12 too high. 30 are within 6%, and the worst is 7% off. Of 23 differences of 20 cm⁻¹ or more between like bands, 23 have the right sign, and their median error is 30%. That passed our marks, which were a median of 2.5%, nine in ten within 6%, four signs in five, and differences to 50%.", "Intensities weren't checked on surfaces. In 21 measured bands of 8 small gases, r²SCAN+rVV10's are a median 18% off, and lie between 0.7 and 1.6 times the measured ones, which are themselves unsure by 10 to 20%.", "On 10 structures, letting one more shell of atoms move moved the bands above 1200 cm⁻¹ by a median of under 0.1% (at most 0.9%), and moved or split the lower ones by a median 0.7% (at most 7.4%). The former's intensities of over 10 km/mol changed by a median of under 1% (at most 87%).", "On 10 structures, a cutoff of 800 eV with finer grids (or on a metal a finer k-mesh and semicore shells) moved the bands above 1200 cm⁻¹ by a median 0.4% (at most 0.9%), and moved or split the lower ones by a median 0.2% (at most 2.1%). The former's intensities of over 10 km/mol changed by a median 3% (at most 25%).", "Wavenumbers are unscaled, and are for this one structure at rest, with its periodic images moving in phase. Overtones, Fermi resonances, line widths, temperature, other conformers and sites, and coupling to groups that are held are all left out."], "after_the_step": {"moving_atoms": "GeSiAsH₃", "modes_given": "8 of 18", "bands": [{"assignment": "As–H stretch of AsH₂ on Si", "at": "As145", "modes": 1, "harmonic_per_cm": {"r²SCAN+rVV10": 2154, "rev-vdW-DF2": 2059, "PBEsol": 2064}, "with_anharmonicity_per_cm": 2074, "harmonic_with_D_per_cm": 1533, "normal_intensity_km_per_mol": {"r²SCAN+rVV10": 4.0, "rev-vdW-DF2": 3.5, "PBEsol": 2.6}, "bond_Å": {"r²SCAN+rVV10": 1.523, "rev-vdW-DF2": 1.539, "PBEsol": 1.538}, "force_constant_eV_per_Å2": 16.5}, {"assignment": "As–H stretch of AsH₂ on Si", "at": "As145", "modes": 1, "harmonic_per_cm": {"r²SCAN+rVV10": 2117, "rev-vdW-DF2": 2018, "PBEsol": 2026}, "with_anharmonicity_per_cm": 2033, "harmonic_with_D_per_cm": 1507, "normal_intensity_km_per_mol": {"r²SCAN+rVV10": 0.6, "rev-vdW-DF2": 1.0, "PBEsol": 5.1}, "bond_Å": {"r²SCAN+rVV10": 1.526, "rev-vdW-DF2": 1.543, "PBEsol": 1.541}, "force_constant_eV_per_Å2": 16.1}, {"assignment": "Ge–H stretch of GeH on three Si", "at": "Ge15", "modes": 1, "harmonic_per_cm": {"r²SCAN+rVV10": 2094, "rev-vdW-DF2": 1997, "PBEsol": 2024}, "with_anharmonicity_per_cm": 2014, "harmonic_with_D_per_cm": 1491, "normal_intensity_km_per_mol": {"r²SCAN+rVV10": 15, "rev-vdW-DF2": 16, "PBEsol": 8.6}, "bond_Å": {"r²SCAN+rVV10": 1.533, "rev-vdW-DF2": 1.549, "PBEsol": 1.543}, "force_constant_eV_per_Å2": 15.5}, {"assignment": "scissor of AsH₂ on Si", "at": "As145", "modes": 1, "harmonic_per_cm": {"r²SCAN+rVV10": 968, "rev-vdW-DF2": 937, "PBEsol": 923}, "harmonic_with_D_per_cm": 689, "normal_intensity_km_per_mol": {"r²SCAN+rVV10": 0.6, "rev-vdW-DF2": 0.3, "PBEsol": 0.2}}, {"assignment": "rock of AsH₂ on Si", "at": "As145", "modes": 1, "harmonic_per_cm": {"r²SCAN+rVV10": 625, "rev-vdW-DF2": 604, "PBEsol": 600}, "harmonic_with_D_per_cm": 459, "normal_intensity_km_per_mol": {"r²SCAN+rVV10": 3.2, "rev-vdW-DF2": 2.8, "PBEsol": 3.2}}, {"assignment": "wag of AsH₂ on Si", "at": "As145", "modes": 1, "harmonic_per_cm": {"r²SCAN+rVV10": 584, "rev-vdW-DF2": 570, "PBEsol": 559}, "harmonic_with_D_per_cm": 435, "normal_intensity_km_per_mol": {"r²SCAN+rVV10": 4.7, "rev-vdW-DF2": 5.0, "PBEsol": 4.5}}, {"assignment": "bend of GeH on three Si", "at": "Ge15", "modes": 2, "harmonic_per_cm": {"r²SCAN+rVV10": 554, "rev-vdW-DF2": 525, "PBEsol": 526}, "range_per_cm": [545, 564], "harmonic_with_D_per_cm": 395, "normal_intensity_km_per_mol": {"r²SCAN+rVV10": 0.0, "rev-vdW-DF2": 0.0, "PBEsol": 0.0}}], "agreement": "rev-vdW-DF2's wavenumbers lie a mean 4.0% below r²SCAN+rVV10's, and it agrees on the order of 6 of 6 pairs of bands 20 to 200 cm⁻¹ apart. PBEsol's wavenumbers lie a mean 4.3% below r²SCAN+rVV10's, and it agrees on the order of 6 of 6 pairs of bands 20 to 200 cm⁻¹ apart.", "positions_Å": "Si11 8.43 7.65 13.76; Ge15 8.37 11.52 13.73; As145 7.46 7.81 15.94; H146 8.01 11.58 15.22; H147 7.71 6.33 16.21; H148 6.07 7.53 15.39"}, "difference_spectrum": {"about": "r²SCAN+rVV10's harmonic spectrum of the moving groups alone, after the step less before, for a field along the normal, with Gaussian lines 20 cm⁻¹ wide at half height. These are its largest peaks above 1030 cm⁻¹ that come from the bands given, each as the km/mol of one line of the same height. A band that only shifts makes a loss beside a gain, though one of the two can be too low or too weak to be listed. Gases aren't included. Nor are any groups that were held, whose intensities can change by as much or more, as an adsorbate screens or turns them.", "peaks": [{"per_cm": 2154, "gain": 4.0, "mostly": "As–H stretch of AsH₂ on Si"}, {"per_cm": 2094, "gain": 15, "mostly": "Ge–H stretch of GeH on three Si"}]}, "notes": ["No bands were calculated before the step, where the reacting site has only bare atoms."], "run_times": ["r²SCAN+rVV10 relaxation in VASP, after a rough warm-up in PBEsol (148 atoms): 803 s on 32 vCPUs (AMD EPYC).", "r²SCAN+rVV10 force constants and dipole derivatives by finite differences in VASP, after a rough warm-up in PBEsol, 2 runs (148 atoms): 5,453 to 10,395 s each on 32 vCPUs (AMD EPYC, Intel Xeon).", "r²SCAN+rVV10 forces in two fields along the normal in VASP, after a rough warm-up in PBEsol (148 atoms): 1,072 s on 32 vCPUs (AMD EPYC).", "rev-vdW-DF2 relaxation in VASP, after a rough warm-up in PBEsol (148 atoms): 2,294 s on 16 vCPUs (Intel Xeon).", "rev-vdW-DF2 force constants and dipole derivatives by finite differences in VASP, after a rough warm-up in PBEsol (148 atoms): 13,524 s on 16 vCPUs (AMD EPYC).", "rev-vdW-DF2 forces in two fields along the normal in VASP, after a rough warm-up in PBEsol (148 atoms): 1,621 s on 16 vCPUs (AMD EPYC).", "PBEsol relaxation in VASP, after a rough warm-up in PBEsol (148 atoms): 1,674 s on 16 vCPUs (AMD EPYC).", "PBEsol force constants and dipole derivatives by finite differences in VASP, after a rough warm-up in PBEsol (148 atoms): 6,893 s on 16 vCPUs (AMD EPYC).", "PBEsol forces in two fields along the normal in VASP, after a rough warm-up in PBEsol (148 atoms): 1,005 s on 16 vCPUs (AMD EPYC)."]}